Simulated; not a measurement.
{"formula": "MgB4", "space_group": "Pnma", "property": "lattice thermal conductivity", "of": {"temperature_K": 600}, "method": {"name": "the phonons' Boltzmann equation with three-phonon, four-phonon and isotope scattering, and wave-like tunnelling between branches, on forces from r²SCAN", "program": "The DFT code, phono3py 4.13 and FourPhonon 1.3, with our own scripts for the force constants", "known_error": "In our test of r²SCAN near 300 K on 44 crystals that are bonded in three dimensions, it lay typically 13% above single crystals' measured values and 50% above polycrystals', and one in ten was off by a factor of 2."}, "notes": ["The conductivity is a mean over directions, for the perfect lattice as it is at 0 K, whether or not that survives to this temperature.", "The force constants were fitted to the forces in 70 randomly displaced supercells, with Born charges found by perturbation theory with r²SCAN.", "The strongest bonds set the cubic forces' share, which says little of a loosely held atom.", "The carriers' medians are weighted by the heat that each mode carries, and that of the free path needn't be the product of the other two. These medians follow whichever modes still carry the heat, so more scattering can raise them.", "Branches are counted from the lowest at each wavevector.", "The phonons' mesh has 315 wavevectors, and a listed mode's share of the heat is that of all its equivalent wavevectors together. The modes nearest Γ also stand for the longer waves that the mesh misses, so their shares, and those of the lowest frequencies, depend on the mesh. The four-phonon rates are sampled at random, so the lifetime and share of a mode that is scattered mostly that way can be far off.", "Tunnelling between branches is in the conductivity, and is left out of the shares of the heat and of the medians. Tunnelling isn't calculated again for any figure in grains, with one isotope or without four-phonon scattering.", "The grains' walls are taken to scatter every phonon.", "Wavevectors q are in the reciprocal axes of the conventional cell."], "caution": "The crystal's structure or ground state is in some doubt; see the notes after the results.", "values": {"conductivity_W_per_m_K": 7.1, "conductivity_by_axis_W_per_m_K": {"a": 5.4, "b": 9.4, "c": 6.4}, "isotopically_pure_conductivity_W_per_m_K": 7.5, "conductivity_in_100_nm_grains_W_per_m_K": 5.9, "lattice_thermal_diffusivity_mm2_per_s": 1.8, "isochoric_heat_capacity_MJ_per_m3_K": 3.87, "heat_carriers": {"median_free_path_nm": 6.9, "median_speed_km_per_s": 5.9, "median_lifetime_ps": 1.0, "percent_of_heat_capacity_that_carries_half_the_heat": 1.4}, "frequency_below_which_heat_is_carried_cm-1": {"50%": 195, "90%": 557}, "percent_of_heat_by_frequency_cm-1": {"0 to 100": 30, "100 to 200": 20, "200 to 300": 17, "300 to 400": 9, "400 to 500": 9, "500 to 600": 7, "600 to 700": 2, "700 to 800": 2, "over 800": 3}, "percent_of_heat_by_branch": {"1": 10, "2": 19, "3": 10, "4": 8, "5": 3, "6": 0, "7 to 60": 50}, "modes_that_carry_the_most_heat": [{"branch": 2, "at": "q = (1/7, 0, 0)", "equivalent_wavevectors": 2, "frequency_cm-1": 74, "speed_km_per_s": 8.2, "lifetime_ps": 21, "percent_of_heat": 6.3}, {"branch": 2, "at": "q = (0, 0, 1/5)", "equivalent_wavevectors": 2, "frequency_cm-1": 75, "speed_km_per_s": 7.9, "lifetime_ps": 15, "percent_of_heat": 4.4}, {"branch": 4, "at": "q = (0, 0, 1/5)", "equivalent_wavevectors": 2, "frequency_cm-1": 97, "speed_km_per_s": 10, "lifetime_ps": 6.5, "percent_of_heat": 3.2}, {"branch": 5, "at": "q = (1/7, 0, 1/5)", "equivalent_wavevectors": 4, "frequency_cm-1": 154, "speed_km_per_s": 11, "lifetime_ps": 2.7, "percent_of_heat": 2.6}, {"branch": 2, "at": "q = (1/7, 1/9, 0)", "equivalent_wavevectors": 4, "frequency_cm-1": 91, "speed_km_per_s": 6.8, "lifetime_ps": 6.6, "percent_of_heat": 2.3}, {"branch": 1, "at": "q = (1/7, 0, 1/5)", "equivalent_wavevectors": 4, "frequency_cm-1": 59, "speed_km_per_s": 5.2, "lifetime_ps": 11, "percent_of_heat": 2.2}, {"branch": 1, "at": "q = (1/7, 1/9, 1/5)", "equivalent_wavevectors": 8, "frequency_cm-1": 80, "speed_km_per_s": 5.6, "lifetime_ps": 4.8, "percent_of_heat": 2.1}, {"branch": 2, "at": "q = (0, 1/9, 0)", "equivalent_wavevectors": 2, "frequency_cm-1": 57, "speed_km_per_s": 6.6, "lifetime_ps": 10, "percent_of_heat": 1.9}], "heat_capacity_weighted_anharmonic_linewidth_percent_of_frequency": 2.3, "cubic_forces_at_classical_thermal_displacements_percent_of_harmonic": 18, "four_phonon_percent_of_heat_carrying_phonons_scattering": 15, "tunnelling_percent_of_conductivity": 14}, "structure": {"cell": {"a": 5.483, "b": 4.38, "c": 7.398}, "sites": [["Mg", "4c", 0.043, 0.25, 0.1386], ["B", "4c", 0.0521, 0.25, 0.6478], ["B", "4c", 0.2214, 0.25, 0.8477], ["B", "8d", 0.1328, 0.0581, 0.4372]], "relaxed_in": "r²SCAN", "starting_structure": "a measured one from the Crystallography Open Database"}, "ground_state": {"method": "r²SCAN", "program": "dft", "energy_above_hull_meV_per_atom": 0, "magnetic_order": "none"}, "notes_on_the_results": {"notes": ["The conductivity would be 23% higher without four-phonon scattering, and unchanged in the relaxation-time approximation.", "Our own correction for the longest sound waves, which phono3py's mesh samples poorly, gives 12% of the conductivity.", "A separate calculation of its harmonic spectrum, by frozen waves, found no imaginary mode at its own wavevectors.", "The remaining notes are on the crystal's structure and ground state.", "In r²SCAN, a gap as narrow as this crystal's is often half the real one, or less."]}, "run_times": {"this_property": ["Drawing of randomly displaced supercells: 3 s on 4 vCPUs (AMD EPYC).", "r²SCAN single point, 74 runs: from 8 s (100 atoms, 2×2×2 k-mesh) to 51 s (100 atoms, 3×3×3 k-mesh) on 16 vCPUs, summing to 22 min.", "r²SCAN DFPT permittivity and Born charges with their ground state (20 atoms, 120 k-points, 1,568-point k-mesh for the field's response in a reduced basis): 89 s on 16 vCPUs (AMD EPYC).", "phono3py and FourPhonon, phonon Boltzmann transport with three-phonon scattering and randomly sampled four-phonon processes, after a fit of force constants to given forces (20 atoms, 315 three-phonon q-points): 5.8 min on 16 vCPUs (Intel Xeon).", "Together these used 7.7 vCPU-hours."]}}